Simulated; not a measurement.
{"material": "ErAu on GaP(110)", "family": "metallic compounds on III–V and II–VI semiconductors", "design": {"semiconductor": "GaP", "face": "(110)", "contact": "ErAu"}, "name": "ErAu on GaP(110)", "semiconductor": "GaP", "semiconductor_face": "(110)", "contact": "ErAu", "contact_structure": "relaxed from COD 1510124", "contact_space_group": "Pm-3m", "spin": "none, so any magnetic order is left out", "terminating_element": null, "segregated_element": null, "method": "Periodic cells of alternating semiconductor and contact, each with two interfaces and its own orientation of the contact, which takes the strain. The learned potential PET-MAD chose each cell's endings and arrangement. Our DFT code then relaxed all but the semiconductor's middle in r²SCAN (PAW, 480 eV). A barrier joins r²SCAN's Fermi level to the bulk's HSE06 band edges through the electrostatic potential in that middle, with spin–orbit coupling in the valence edge. It and the interface energy are means of the cell's two interfaces. The interface energy is against the bulk semiconductor and the strained contact, whose strain energy is the learned potential's, at the chemical potentials given, which are in the middle of any range that is left free, and against the pure element for any added atoms. That with no reservoir has each cell at the potentials that favour it least, of those that the two crystals allow. A relaxation has settled once its forces are under 0.12 eV/Å and the next step promises under 0.03 eV, or once they are under 0.35 eV/Å and two steps have gained under 0.03 eV.", "check_against_measurements": {"summary": "This method failed its comparison with measurements on such contacts. Against 47 published barriers of cleanly laid contacts on III–V crystals, nearly all pure metals and two on an antimony-covered face, it was 0.30 eV off (root mean square), and 0.19 eV too low on average. The difference between two contacts on one crystal was 0.22 eV off, which is worse than the 0.17 eV of predicting none, though the difference between two semiconductors under one metal did beat that. These compounds, the ordered alloys and interface energies are unchecked. So these values are this method's, and aren't known to be a real contact's.", "properties": {}}, "known_limit": "Where our DFT code holds a lanthanide's 4f shell in the core, it uses pslibrary's PAW files with an added f projector. That projector was set by agreement with VASP, so a repeat in VASP isn't wholly independent.", "notes": ["the 4f electrons of Er are held in the core, as for a trivalent atom", "every interface is clean and at 0 K; the search lets the outer 3 to 4 Å of each crystal mix, which for a reactive metal can take up most or all of the contact, as that may be only 11 Å thick", "the search is short and can miss the lowest arrangement, and the barriers have no image lowering or band bending", "the k-mesh is shifted to leave out the zone's centre, so states at a band's very edge aren't sampled; a negative barrier means that the Fermi level lies in the band, and its size is rough", "VASP supplied the band edges' small steps from the k-mesh to the true extrema, and the spin–orbit shift", "the learned potential was given Y in place of Er"], "caution": "Some of these results are doubtful; see the notes after them.", "electron_barrier_eV": 1.02, "hole_barrier_eV": 1.21, "hse06_band_gap_eV": 2.23, "interface_energy_J_per_m2": -0.3, "interface_energy_with_no_reservoir_J_per_m2": 0.37, "values_are": "means over the cells", "cells_without_a_result": 0, "barrier_standard_error_eV": 0.13, "barrier_standard_error_is": "from the difference between a cell's two interfaces", "chemical_potentials_against_the_elements_eV": {"Ga": -0.53, "P": -0.53, "Er": -0.97, "Au": -0.97}, "cells": [{"contact_face": "(210)", "contact_strains_percent": [2.8, -2.5], "area_angstrom2": 84.0, "formula": "Au20Er25Ga52P57", "electron_barrier_eV": 1.08, "hole_barrier_eV": 1.15, "interface_energy_J_per_m2": -0.14, "rough_electron_barriers_at_the_semiconductors_upper_and_lower_faces_from_the_field_in_its_middle_eV": [1.27, 0.9], "k_mesh": [4, 4, 1], "largest_force_eV_per_angstrom": 0.072, "relaxation_settled": true, "thickest_mixed_layer_angstrom": 4.3, "contact_atoms": 45, "contact_atoms_over_3.6_angstrom_from_the_semiconductors": 15, "structure_from_the_learned_potential": {"lattice_angstrom": [[7.707, 0.0, 0.0], [0.0, 10.9, 0.0], [3.554, -5.179, 38.886]], "species": ["Er", "Er", "Er", "P", "Au", "Au", "Au", "Er", "Er", "Au", "P", "P", "Au", "Au", "Er", "P", "Er", "Er", "Er", "Ga", "Er", "P", "Ga", "Ga", "P", "P", "P", "P", "Ga", "Ga", "Ga", "Ga", "Ga", "Ga", "Ga", "Ga", "P", "P", "P", "P", "Ga", "P", "Ga", "P", "Ga", "P", "Ga", "P", "Ga", "P", "Ga", "P", "Ga", "P", "Ga", "P", "Ga", "P", "Ga", "P", "Ga", "P", "Ga", "P", "Ga", "P", "Ga", "P", "Ga", "P", "Ga", "P", "Ga", "P", "Ga", "P", "Ga", "P", "Ga", "P", "Ga", "P", "Ga", "P", "Ga", "P", "Ga", "P", "Ga", "P", "Ga", "P", "Ga", "P", "Ga", "P", "P", "P", "P", "P", "Ga", "Ga", "Ga", "Ga", "Ga", "Ga", "P", "Ga", "P", "Ga", "P", "P", "Ga", "P", "Ga", "P", "Ga", "P", "Ga", "P", "Ga", "P", "Er", "P", "P", "Er", "Er", "Er", "P", "Au", "Er", "Au", "Er", "Au", "Au", "Au", "Er", "Er", "Er", "Au", "Au", "Au", "Er", "Er", "Er", "Au", "Au", "Au", "Er", "Er", "Er", "Au", "Au", "Au"], "cartesian_positions_angstrom": [[7.557, 8.319, -16.216], [7.764, 4.777, -16.096], [7.079, 1.308, -16.116], [1.909, 2.763, -16.187], [1.853, 10.363, -15.935], [2.571, 6.59, -15.735], [4.128, 1.208, -15.186], [4.215, 4.111, -15.092], [4.266, 9.299, -14.611], [5.792, 6.513, -14.53], [1.902, 8.059, -13.806], [0.161, 10.993, -13.749], [6.584, 3.865, -13.511], [6.837, 8.799, -13.411], [1.715, 2.262, -13.218], [2.397, 4.908, -13.199], [5.62, 1.23, -12.529], [0.194, 6.272, -12.293], [3.973, 6.909, -12.069], [4.168, 3.783, -11.88], [1.569, 9.679, -11.618], [4.332, 9.769, -11.605], [7.329, 3.325, -11.1], [6.474, 8.856, -10.884], [1.745, 1.378, -10.014], [1.941, 6.874, -9.872], [5.863, 6.822, -9.65], [5.868, 1.623, -9.668], [3.879, 5.228, -9.737], [3.859, 11.126, -9.655], [0.034, 5.3, -9.528], [7.494, 10.835, -9.491], [1.895, 2.632, -7.832], [1.955, 8.178, -7.814], [5.788, 8.189, -7.679], [5.785, 2.799, -7.632], [3.874, 9.598, -7.793], [3.806, 4.066, -7.722], [0.045, 4.089, -7.579], [0.018, 9.526, -7.595], [0.021, 0.024, -5.725], [5.761, 6.797, -5.786], [0.03, 5.502, -5.718], [5.778, 1.354, -5.781], [3.854, -0.02, -5.789], [1.95, 6.855, -5.833], [3.827, 5.444, -5.776], [1.947, 1.359, -5.829], [1.927, 2.725, -3.854], [0.0, 9.538, -3.854], [1.927, 8.175, -3.854], [0.0, 4.088, -3.854], [5.781, 2.725, -3.854], [3.854, 9.538, -3.854], [5.781, 8.175, -3.854], [3.854, 4.088, -3.854], [3.854, 5.45, -1.927], [1.927, 1.362, -1.927], [3.854, 0.0, -1.927], [1.927, 6.812, -1.927], [0.0, 5.45, -1.927], [5.781, 1.362, -1.927], [0.0, 0.0, -1.927], [5.781, 6.812, -1.927], [5.781, 8.175, 0.0], [3.854, 4.088, 0.0], [5.781, 2.725, 0.0], [3.854, 9.538, 0.0], [1.927, 8.175, 0.0], [0.0, 4.088, 0.0], [1.927, 2.725, 0.0], [0.0, 9.538, 0.0], [0.0, 0.0, 1.927], [5.781, 6.812, 1.927], [0.0, 5.45, 1.927], [5.781, 1.362, 1.927], [3.854, 0.0, 1.927], [1.927, 6.812, 1.927], [3.854, 5.45, 1.927], [1.927, 1.362, 1.927], [1.927, 2.725, 3.854], [0.0, 9.538, 3.854], [1.927, 8.175, 3.854], [0.0, 4.088, 3.854], [5.781, 2.725, 3.854], [3.854, 9.538, 3.854], [5.781, 8.175, 3.854], [3.854, 4.088, 3.854], [3.84, 5.454, 5.783], [1.928, 1.357, 5.787], [3.844, -0.005, 5.785], [1.919, 6.824, 5.796], [0.006, 5.444, 5.776], [5.772, 1.352, 5.766], [0.002, 0.004, 5.774], [5.779, 6.807, 5.766], [0.02, 4.023, 7.668], [-0.011, 9.576, 7.712], [3.831, 4.071, 7.707], [3.836, 9.55, 7.727], [5.774, 8.211, 7.658], [5.76, 2.72, 7.678], [1.905, 8.191, 7.731], [1.945, 2.664, 7.751], [-0.009, 5.426, 9.525], [3.83, 5.49, 9.583], [5.794, 6.77, 9.497], [7.663, 10.934, 9.655], [5.735, 1.4, 9.627], [3.89, 10.828, 9.723], [1.892, 6.808, 9.66], [1.942, 1.352, 9.758], [1.909, 8.353, 11.48], [7.654, 9.571, 11.545], [5.722, 2.846, 11.48], [7.633, 4.219, 11.536], [5.996, 7.895, 11.524], [4.024, 9.358, 11.635], [1.851, 2.813, 11.653], [3.796, 4.365, 11.681], [6.758, 5.738, 13.157], [5.644, 1.336, 13.289], [4.065, 6.945, 13.78], [1.72, 1.659, 13.778], [1.75, 8.367, 14.045], [3.874, 3.282, 14.164], [7.564, 10.481, 14.186], [3.658, 10.538, 14.153], [5.583, 8.742, 15.375], [5.786, 5.056, 15.523], [0.493, 3.333, 15.709], [5.804, 1.694, 15.736], [0.246, 7.087, 15.888], [2.771, 5.268, 16.278], [2.884, 1.62, 16.764], [2.697, 8.683, 16.596], [4.916, 6.991, 17.599], [5.179, 10.501, 17.583], [4.926, 3.454, 17.835], [7.382, 5.119, 18.232], [7.27, 8.534, 18.65], [7.311, 1.644, 18.198], [1.966, 6.841, 19.09], [1.846, 10.536, 18.768], [1.89, 3.217, 19.197], [4.077, 5.108, 20.289], [4.14, 8.757, 20.067], [4.113, 1.345, 20.182], [6.563, 6.776, 20.837], [6.522, 10.538, 20.736], [6.577, 3.154, 20.886], [1.225, 4.93, 21.469], [1.346, 8.963, 21.172], [1.309, 1.195, 21.448]]}, "structure_relaxed_in_r2scan": {"lattice_angstrom": [[7.707, 0.0, 0.0], [0.0, 10.9, 0.0], [3.604, -4.992, 38.575]], "species": ["Er", "Er", "Er", "P", "Au", "Au", "Au", "Er", "Er", "Au", "P", "P", "Au", "Au", "Er", "P", "Er", "Er", "Er", "Ga", "Er", "P", "Ga", "Ga", "P", "P", "P", "P", "Ga", "Ga", "Ga", "Ga", "Ga", "Ga", "Ga", "Ga", "P", "P", "P", "P", "Ga", "P", "Ga", "P", "Ga", "P", "Ga", "P", "Ga", "P", "Ga", "P", "Ga", "P", "Ga", "P", "Ga", "P", "Ga", "P", "Ga", "P", "Ga", "P", "Ga", "P", "Ga", "P", "Ga", "P", "Ga", "P", "Ga", "P", "Ga", "P", "Ga", "P", "Ga", "P", "Ga", "P", "Ga", "P", "Ga", "P", "Ga", "P", "Ga", "P", "Ga", "P", "Ga", "P", "Ga", "P", "P", "P", "P", "P", "Ga", "Ga", "Ga", "Ga", "Ga", "Ga", "P", "Ga", "P", "Ga", "P", "P", "Ga", "P", "Ga", "P", "Ga", "P", "Ga", "P", "Ga", "P", "Er", "P", "P", "Er", "Er", "Er", "P", "Au", "Er", "Au", "Er", "Au", "Au", "Au", "Er", "Er", "Er", "Au", "Au", "Au", "Er", "Er", "Er", "Au", "Au", "Au", "Er", "Er", "Er", "Au", "Au", "Au"], "cartesian_positions_angstrom": [[7.472, 8.154, -16.299], [7.658, 4.642, -16.174], [7.091, 1.176, -15.958], [1.874, 2.671, -15.974], [1.828, 10.122, -15.737], [2.449, 6.388, -15.604], [4.094, 1.173, -15.005], [4.213, 4.059, -14.986], [4.393, 9.292, -14.512], [5.789, 6.485, -14.449], [2.01, 8.079, -13.796], [0.127, 11.073, -13.532], [6.66, 3.827, -13.566], [7.021, 8.79, -13.546], [1.612, 2.351, -13.118], [2.462, 4.873, -13.073], [5.568, 1.255, -12.467], [0.252, 6.288, -12.382], [3.956, 6.92, -12.072], [4.235, 3.82, -11.776], [1.607, 9.669, -11.636], [4.372, 9.745, -11.603], [7.16, 3.418, -11.093], [6.555, 8.868, -11.004], [1.819, 1.392, -10.003], [1.92, 6.907, -9.909], [5.835, 6.884, -9.693], [5.855, 1.6, -9.656], [3.896, 5.303, -9.703], [3.873, 11.087, -9.644], [-0.014, 5.377, -9.567], [7.552, 10.875, -9.571], [1.906, 2.642, -7.857], [1.932, 8.184, -7.843], [5.786, 8.195, -7.707], [5.782, 2.804, -7.644], [3.866, 9.584, -7.777], [3.809, 4.086, -7.713], [0.042, 4.101, -7.631], [0.004, 9.552, -7.641], [0.017, 0.017, -5.749], [5.771, 6.806, -5.794], [0.034, 5.489, -5.742], [5.776, 1.361, -5.783], [3.844, -0.011, -5.796], [1.942, 6.865, -5.838], [3.825, 5.456, -5.778], [1.937, 1.375, -5.832], [1.927, 2.725, -3.854], [0.0, 9.538, -3.854], [1.927, 8.175, -3.854], [0.0, 4.088, -3.854], [5.781, 2.725, -3.854], [3.854, 9.538, -3.854], [5.781, 8.175, -3.854], [3.854, 4.088, -3.854], [3.854, 5.45, -1.927], [1.927, 1.362, -1.927], [3.854, 0.0, -1.927], [1.927, 6.812, -1.927], [0.0, 5.45, -1.927], [5.781, 1.362, -1.927], [0.0, 0.0, -1.927], [5.781, 6.812, -1.927], [5.781, 8.175, 0.0], [3.854, 4.088, 0.0], [5.781, 2.725, 0.0], [3.854, 9.538, 0.0], [1.927, 8.175, 0.0], [0.0, 4.088, 0.0], [1.927, 2.725, 0.0], [0.0, 9.538, 0.0], [0.0, 0.0, 1.927], [5.781, 6.812, 1.927], [0.0, 5.45, 1.927], [5.781, 1.362, 1.927], [3.854, 0.0, 1.927], [1.927, 6.812, 1.927], [3.854, 5.45, 1.927], [1.927, 1.362, 1.927], [1.927, 2.725, 3.854], [0.0, 9.538, 3.854], [1.927, 8.175, 3.854], [0.0, 4.088, 3.854], [5.781, 2.725, 3.854], [3.854, 9.538, 3.854], [5.781, 8.175, 3.854], [3.854, 4.088, 3.854], [3.836, 5.455, 5.796], [1.922, 1.36, 5.796], [3.839, -0.006, 5.793], [1.914, 6.829, 5.803], [-0.0, 5.447, 5.786], [5.766, 1.354, 5.772], [-0.004, 0.002, 5.786], [5.773, 6.814, 5.78], [0.004, 4.034, 7.679], [-0.015, 9.582, 7.733], [3.823, 4.076, 7.726], [3.828, 9.56, 7.743], [5.766, 8.211, 7.692], [5.75, 2.723, 7.692], [1.901, 8.192, 7.753], [1.93, 2.672, 7.772], [-0.03, 5.423, 9.557], [3.817, 5.478, 9.626], [5.77, 6.772, 9.538], [7.652, 10.942, 9.689], [5.726, 1.413, 9.645], [3.875, 10.85, 9.742], [1.876, 6.799, 9.678], [1.926, 1.372, 9.787], [1.897, 8.35, 11.511], [7.615, 9.537, 11.553], [5.715, 2.846, 11.52], [7.626, 4.22, 11.575], [5.914, 7.892, 11.59], [3.982, 9.389, 11.644], [1.852, 2.82, 11.72], [3.803, 4.364, 11.751], [6.762, 5.732, 13.19], [5.623, 1.289, 13.273], [4.017, 6.848, 13.911], [1.755, 1.631, 13.815], [1.805, 8.447, 14.113], [3.898, 3.247, 14.224], [7.571, 10.488, 14.117], [3.689, 10.524, 14.17], [5.618, 8.725, 15.295], [5.938, 4.968, 15.536], [0.611, 3.264, 15.791], [5.924, 1.723, 15.696], [0.29, 7.059, 15.843], [2.788, 5.256, 16.24], [3.017, 1.603, 16.809], [2.762, 8.592, 16.648], [4.991, 6.919, 17.535], [5.214, 10.442, 17.456], [5.01, 3.42, 17.776], [7.41, 5.146, 18.248], [7.272, 8.51, 18.571], [7.28, 1.582, 18.276], [1.975, 6.886, 19.016], [1.852, 10.539, 18.67], [1.906, 3.247, 19.063], [4.105, 5.188, 20.128], [4.167, 8.789, 19.895], [4.144, 1.34, 19.919], [6.532, 6.817, 20.767], [6.519, 10.548, 20.585], [6.579, 3.207, 20.813], [1.2, 5.001, 21.251], [1.33, 8.979, 21.034], [1.265, 1.245, 21.245]]}}, {"contact_face": "(110)", "contact_strains_percent": [-5.6, -5.6], "area_angstrom2": 63.0, "formula": "Au23Er26Ga39P43", "electron_barrier_eV": 0.96, "hole_barrier_eV": 1.28, "interface_energy_J_per_m2": -0.47, "rough_electron_barriers_at_the_semiconductors_upper_and_lower_faces_from_the_field_in_its_middle_eV": [1.15, 0.77], "k_mesh": [4, 4, 1], "largest_force_eV_per_angstrom": 0.058, "relaxation_settled": true, "thickest_mixed_layer_angstrom": 2.3, "contact_atoms": 49, "contact_atoms_over_3.6_angstrom_from_the_semiconductors": 29, "structure_from_the_learned_potential": {"lattice_angstrom": [[3.854, 5.45, 0.0], [-7.707, 5.45, 0.0], [-2.417, -3.545, 44.186]], "species": ["Au", "Au", "Au", "Au", "Er", "Er", "Er", "Er", "Au", "Er", "Er", "Au", "P", "Au", "Er", "Er", "Er", "Ga", "P", "P", "Ga", "P", "Ga", "P", "Ga", "Ga", "P", "P", "P", "Ga", "P", "Ga", "Ga", "Ga", "Ga", "Ga", "P", "P", "P", "Ga", "P", "Ga", "P", "Ga", "P", "Ga", "P", "Ga", "P", "Ga", "P", "Ga", "P", "Ga", "P", "Ga", "P", "Ga", "P", "Ga", "P", "Ga", "P", "Ga", "P", "Ga", "P", "Ga", "P", "Ga", "P", "Ga", "P", "Ga", "P", "Ga", "P", "Ga", "P", "Ga", "P", "P", "P", "P", "Ga", "Ga", "Ga", "Ga", "Ga", "Ga", "P", "P", "P", "Ga", "P", "P", "Er", "Er", "Er", "Au", "Au", "P", "Er", "P", "Au", "Er", "Au", "Er", "Er", "Er", "Er", "Au", "Au", "Au", "Au", "Au", "Au", "Au", "Au", "Er", "Er", "Er", "Er", "Au", "Au", "Au", "Au", "Er", "Er", "Er", "Er"], "cartesian_positions_angstrom": [[0.372, 6.714, -19.306], [-5.313, 6.596, -19.201], [-3.205, 9.765, -19.322], [-1.232, 4.377, -19.556], [-0.66, 1.459, -18.975], [1.634, 3.877, -18.565], [-3.813, 4.035, -18.333], [-2.544, 7.156, -18.308], [-1.021, 3.429, -16.91], [-6.257, 5.785, -16.353], [0.868, 6.644, -16.161], [2.645, 4.36, -15.979], [-1.378, 8.55, -16.089], [-2.13, 5.739, -15.702], [-3.496, 7.956, -14.294], [0.165, 3.339, -14.359], [-3.783, 4.176, -14.053], [3.49, 5.457, -13.749], [-5.858, 6.596, -13.61], [1.654, 7.15, -13.488], [-0.849, 6.174, -13.364], [-3.842, 9.472, -11.734], [-1.73, 8.061, -11.645], [-0.027, 4.194, -11.66], [-5.789, 8.107, -11.607], [-1.971, 2.823, -11.397], [-3.843, 4.2, -11.388], [-1.906, 6.849, -9.63], [1.972, 6.761, -9.627], [-3.83, 10.821, -9.691], [-5.813, 6.807, -9.654], [0.01, 5.469, -9.625], [-3.842, 5.518, -9.511], [-1.915, 2.708, -7.69], [-1.896, 8.192, -7.687], [-5.803, 8.175, -7.708], [-3.852, 9.508, -7.74], [-0.005, 4.089, -7.72], [-3.831, 4.096, -7.655], [-3.844, 5.462, -5.748], [-1.921, 6.817, -5.781], [-7.705, 5.442, -5.79], [-5.783, 6.809, -5.793], [-0.0, 5.453, -5.775], [-1.921, 1.352, -5.78], [-1.927, 8.175, -3.854], [-3.854, 4.088, -3.854], [-5.781, 8.175, -3.854], [-3.854, 9.538, -3.854], [-1.927, 2.725, -3.854], [0.0, 4.088, -3.854], [-3.854, 5.45, -1.927], [-1.927, 6.812, -1.927], [-7.708, 5.45, -1.927], [-5.781, 6.812, -1.927], [0.0, 5.45, -1.927], [-1.927, 1.362, -1.927], [-1.927, 8.175, 0.0], [-3.854, 4.088, 0.0], [-5.781, 8.175, 0.0], [-3.854, 9.538, 0.0], [-1.927, 2.725, 0.0], [0.0, 4.088, 0.0], [-3.854, 5.45, 1.927], [-1.927, 6.812, 1.927], [-7.708, 5.45, 1.927], [-5.781, 6.812, 1.927], [0.0, 5.45, 1.927], [-1.927, 1.362, 1.927], [-1.927, 8.175, 3.854], [-3.854, 4.088, 3.854], [-5.781, 8.175, 3.854], [-3.854, 9.538, 3.854], [-1.927, 2.725, 3.854], [0.0, 4.088, 3.854], [-3.841, 5.438, 5.801], [-1.922, 6.826, 5.804], [-7.734, 5.453, 5.753], [-5.794, 6.772, 5.763], [0.003, 5.478, 5.743], [-1.93, 1.385, 5.803], [-3.877, 9.46, 7.625], [0.001, 4.072, 7.639], [-3.85, 4.134, 7.781], [-1.942, 2.753, 7.741], [-5.823, 8.089, 7.69], [-1.889, 8.172, 7.759], [0.007, 5.483, 9.451], [-4.146, 10.609, 9.601], [-3.797, 5.488, 9.758], [1.954, 6.893, 9.705], [-5.856, 6.765, 9.7], [-1.914, 6.939, 9.778], [-5.282, 8.683, 11.137], [0.343, 4.336, 11.536], [-3.723, 4.302, 11.759], [-2.535, 9.069, 11.887], [0.076, 7.039, 11.949], [-0.029, 1.705, 11.971], [-4.639, 7.419, 13.342], [-1.156, 4.6, 13.639], [-2.057, 7.065, 13.863], [1.979, 4.647, 14.029], [-6.796, 5.209, 14.127], [-2.178, 2.034, 14.218], [-4.006, 4.575, 14.435], [0.504, 2.365, 14.86], [-3.417, 8.485, 16.047], [-0.349, 6.355, 16.129], [-1.656, 3.278, 16.789], [-5.974, 6.167, 16.798], [2.716, 5.894, 17.232], [1.222, 3.597, 17.278], [-0.83, 8.951, 17.325], [-3.002, 5.911, 17.352], [-0.842, 4.802, 19.188], [-4.738, 7.545, 19.155], [0.942, 7.42, 19.131], [-2.872, 10.104, 19.211], [0.057, 2.009, 19.792], [-3.821, 4.756, 19.924], [2.004, 4.77, 19.896], [-1.9, 7.443, 19.805], [-0.082, 1.855, 22.816], [-3.727, 4.794, 23.082], [2.056, 4.788, 22.893], [-1.942, 7.385, 23.036], [-6.607, 4.631, 22.389], [-2.95, 2.089, 22.145], [-4.821, 7.463, 22.263], [-0.888, 4.703, 22.276]]}, "structure_relaxed_in_r2scan": {"lattice_angstrom": [[3.854, 5.45, 0.0], [-7.707, 5.45, 0.0], [-2.419, -3.506, 43.79]], "species": ["Au", "Au", "Au", "Au", "Er", "Er", "Er", "Er", "Au", "Er", "Er", "Au", "P", "Au", "Er", "Er", "Er", "Ga", "P", "P", "Ga", "P", "Ga", "P", "Ga", "Ga", "P", "P", "P", "Ga", "P", "Ga", "Ga", "Ga", "Ga", "Ga", "P", "P", "P", "Ga", "P", "Ga", "P", "Ga", "P", "Ga", "P", "Ga", "P", "Ga", "P", "Ga", "P", "Ga", "P", "Ga", "P", "Ga", "P", "Ga", "P", "Ga", "P", "Ga", "P", "Ga", "P", "Ga", "P", "Ga", "P", "Ga", "P", "Ga", "P", "Ga", "P", "Ga", "P", "Ga", "P", "P", "P", "P", "Ga", "Ga", "Ga", "Ga", "Ga", "Ga", "P", "P", "P", "Ga", "P", "P", "Er", "Er", "Er", "Au", "Au", "P", "Er", "P", "Au", "Er", "Au", "Er", "Er", "Er", "Er", "Au", "Au", "Au", "Au", "Au", "Au", "Au", "Au", "Er", "Er", "Er", "Er", "Au", "Au", "Au", "Au", "Er", "Er", "Er", "Er"], "cartesian_positions_angstrom": [[0.402, 6.708, -19.17], [-5.323, 6.588, -19.038], [-3.209, 9.722, -19.175], [-1.282, 4.34, -19.418], [-0.634, 1.392, -18.71], [1.58, 3.882, -18.486], [-3.842, 4.024, -18.231], [-2.482, 7.089, -18.329], [-1.138, 3.456, -16.798], [-6.131, 5.797, -16.251], [0.803, 6.621, -16.172], [2.763, 4.565, -16.049], [-1.38, 8.538, -15.995], [-2.205, 5.852, -15.686], [-3.569, 8.052, -14.306], [0.142, 3.336, -14.363], [-3.653, 4.138, -14.103], [3.471, 5.51, -13.769], [-5.853, 6.664, -13.6], [1.609, 7.12, -13.512], [-0.906, 6.209, -13.357], [-3.848, 9.499, -11.745], [-1.754, 8.09, -11.67], [-0.015, 4.153, -11.668], [-5.784, 8.111, -11.62], [-1.976, 2.811, -11.438], [-3.844, 4.206, -11.443], [-1.903, 6.847, -9.648], [1.959, 6.765, -9.64], [-3.835, 10.83, -9.712], [-5.804, 6.803, -9.66], [0.005, 5.448, -9.66], [-3.837, 5.515, -9.558], [-1.916, 2.704, -7.713], [-1.9, 8.185, -7.713], [-5.798, 8.17, -7.727], [-3.85, 9.513, -7.748], [-0.004, 4.089, -7.728], [-3.831, 4.097, -7.683], [-3.844, 5.453, -5.767], [-1.92, 6.82, -5.785], [-7.706, 5.435, -5.802], [-5.78, 6.811, -5.795], [-0.002, 5.446, -5.786], [-1.922, 1.355, -5.784], [-1.927, 8.175, -3.854], [-3.854, 4.088, -3.854], [-5.781, 8.175, -3.854], [-3.854, 9.538, -3.854], [-1.927, 2.725, -3.854], [0.0, 4.088, -3.854], [-3.854, 5.45, -1.927], [-1.927, 6.812, -1.927], [-7.708, 5.45, -1.927], [-5.781, 6.812, -1.927], [0.0, 5.45, -1.927], [-1.927, 1.362, -1.927], [-1.927, 8.175, 0.0], [-3.854, 4.088, 0.0], [-5.781, 8.175, 0.0], [-3.854, 9.538, 0.0], [-1.927, 2.725, 0.0], [0.0, 4.088, 0.0], [-3.854, 5.45, 1.927], [-1.927, 6.812, 1.927], [-7.708, 5.45, 1.927], [-5.781, 6.812, 1.927], [0.0, 5.45, 1.927], [-1.927, 1.362, 1.927], [-1.927, 8.175, 3.854], [-3.854, 4.088, 3.854], [-5.781, 8.175, 3.854], [-3.854, 9.538, 3.854], [-1.927, 2.725, 3.854], [0.0, 4.088, 3.854], [-3.844, 5.436, 5.812], [-1.924, 6.826, 5.807], [-7.733, 5.444, 5.78], [-5.792, 6.782, 5.775], [0.0, 5.464, 5.768], [-1.934, 1.385, 5.813], [-3.874, 9.471, 7.662], [-0.002, 4.061, 7.668], [-3.855, 4.136, 7.785], [-1.951, 2.732, 7.785], [-5.814, 8.093, 7.731], [-1.892, 8.164, 7.776], [0.024, 5.445, 9.518], [-4.083, 10.636, 9.671], [-3.812, 5.488, 9.772], [1.95, 6.88, 9.753], [-5.834, 6.811, 9.762], [-1.908, 6.918, 9.793], [-5.289, 8.65, 11.306], [0.289, 4.27, 11.609], [-3.74, 4.246, 11.731], [-2.492, 9.011, 11.805], [0.088, 7.005, 11.984], [-0.062, 1.61, 12.026], [-4.591, 7.453, 13.57], [-1.188, 4.686, 13.723], [-2.041, 7.139, 13.86], [1.985, 4.685, 14.044], [-6.835, 5.048, 14.067], [-2.171, 2.027, 14.219], [-4.054, 4.531, 14.383], [0.508, 2.386, 14.756], [-3.432, 8.534, 16.127], [-0.346, 6.46, 16.091], [-1.612, 3.345, 16.717], [-5.96, 6.219, 16.651], [2.758, 5.96, 17.156], [1.248, 3.657, 17.203], [-0.812, 9.041, 17.243], [-2.994, 5.912, 17.291], [-0.816, 4.848, 19.136], [-4.785, 7.496, 19.094], [0.946, 7.442, 19.026], [-2.815, 10.225, 19.134], [0.031, 2.08, 19.678], [-3.766, 4.748, 19.816], [2.056, 4.78, 19.737], [-1.927, 7.502, 19.631], [-0.063, 1.895, 22.668], [-3.744, 4.778, 22.831], [2.043, 4.738, 22.707], [-1.952, 7.43, 22.74], [-6.63, 4.66, 22.192], [-2.919, 2.067, 21.985], [-4.824, 7.46, 22.107], [-0.888, 4.727, 22.144]]}}], "notes_on_the_results": {"notes": ["in cells 1 and 2 the two interfaces together are rich in the semiconductor's anions, as the search could choose among a face's endings and add atoms; a real contact with fewer to draw on could have another barrier", "in all of its cells the two crystals have mixed, so the interface isn't abrupt: the barrier there is that of the mixed layer found, and not of the contact's own crystal and face, and the interface energy includes the heat of that reaction, as far as this thin cell and short search let it go", "the search could add or remove atoms at the chemical potentials given, as if from a reservoir, and the interface energy includes what that gained; had the two crystals been their only source, with pure elements left over, the same cells would give 0.37 J/m², or less if those elements reacted in turn"]}, "run_times": ["structure search with the learned potential PET-MAD, 2 runs (131 to 154 atoms): 660 s each on 16 vCPUs (AMD EPYC).", "r²SCAN relaxation in our DFT code, 2 runs (131 to 154 atoms): 218 to 311 s each on 16 vCPUs (AMD EPYC, Intel Xeon).", "r²SCAN single point in our DFT code (154 atoms): 757 s on 60 vCPUs (Intel Xeon).", "r²SCAN single point in our DFT code (131 atoms): 185 s on 16 vCPUs (AMD EPYC)."]}